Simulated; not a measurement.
{"formula": "Cd3Se2S", "space_group": "Cc", "property": "Seebeck coefficient against doping and temperature", "of": {"carriers": "holes"}, "method": {"name": "Boltzmann equation at a constant relaxation time, on r²SCAN's bands with spin–orbit coupling and without rVV10", "program": "The DFT code and BoltzTraP2 26.3.1", "known_error": "In our only tests with gaps over 1 eV in r²SCAN, on three oxides and TiCoSb, whose gaps reach 2.2 eV, it fell short of all 14 measured coefficients, typically by a third."}, "notes": ["BoltzTraP2 interpolated the bands from 225 k-points that symmetry leaves distinct, and misses further points near the edges by about 1 meV.", "Each mass is that of one parabolic band with as many holes and the same conductivity or Seebeck coefficient.", "The values without an axis are for grains of all orientations side by side. In so low a symmetry the axes are the conductivity's principal ones, which are found anew at each doping and temperature.", "While one sign of carrier conducts, the coefficient depends on how the relaxation time changes with energy, and not on its length. The second set of values has scattering in proportion to the density of states, which in doped crystals missed measurements by more, nearly always falling short, and sometimes had the wrong sign.", "Doping only moves the Fermi level in the static crystal's bands, which is crude at 10²¹ per cm³. Phonon drag and polarons are left out, and whether the crystal can be so doped or so heated isn't calculated.", "The remaining notes are on the crystal's structure and ground state.", "The gap in r²SCAN+rVV10 is typically 20 to 30% too narrow, by our tests."], "caution": "Some of these results are doubtful; see the notes after them.", "values": {"net_doping_per_cm3": [1e+18, 1e+19, 1e+20, 1e+21], "seebeck_coefficient_microvolt_per_K": {"300 K": [521, 326, 152, 57], "600 K": [632, 435, 246, 104], "900 K": [692, 501, 308, 140]}, "seebeck_coefficient_with_scattering_by_density_of_states_microvolt_per_K": {"300 K": [437, 248, 96, 23], "600 K": [551, 354, 171, 49], "900 K": [385, 415, 227, 77]}, "seebeck_coefficient_by_axis_microvolt_per_K": {"best conducting": {"300 K": [510, 317, 148, 56], "600 K": [627, 430, 243, 102], "900 K": [688, 497, 304, 138]}, "second": {"300 K": [527, 332, 155, 58], "600 K": [636, 439, 250, 108], "900 K": [696, 506, 312, 145]}, "third": {"300 K": [529, 333, 154, 57], "600 K": [635, 437, 248, 102], "900 K": [691, 501, 307, 137]}}, "conductivity_over_relaxation_time_1e18_per_ohm_m_s": {"300 K": [0.033, 0.32, 3.1, 26], "600 K": [0.03, 0.3, 2.9, 26], "900 K": [0.027, 0.27, 2.7, 24]}, "conductivity_over_relaxation_time_by_axis_1e18_per_ohm_m_s": {"best conducting": {"300 K": [0.039, 0.38, 3.5, 29], "600 K": [0.033, 0.33, 3.2, 28], "900 K": [0.03, 0.3, 2.9, 26]}, "second": {"300 K": [0.03, 0.3, 3.0, 26], "600 K": [0.028, 0.28, 2.8, 25], "900 K": [0.027, 0.27, 2.6, 25]}, "third": {"300 K": [0.029, 0.29, 2.8, 25], "600 K": [0.027, 0.27, 2.7, 24], "900 K": [0.025, 0.25, 2.5, 22]}}, "undoped_seebeck_coefficient_microvolt_per_K": {"600 K": -722, "900 K": -471}, "undoped_seebeck_coefficient_with_scattering_by_density_of_states_microvolt_per_K": {"600 K": -938, "900 K": -617}, "undoped_seebeck_coefficient_by_axis_microvolt_per_K": {"best conducting": {"600 K": -692, "900 K": -453}, "second": {"600 K": -732, "900 K": -474}, "third": {"600 K": -742, "900 K": -486}}, "undoped_conductivity_over_relaxation_time_1e18_per_ohm_m_s": {"600 K": 7.3e-05, "900 K": 0.0054}, "undoped_conductivity_over_relaxation_time_by_axis_1e18_per_ohm_m_s": {"best conducting": {"600 K": 7.4e-05, "900 K": 0.0055}, "second": {"600 K": 7.2e-05, "900 K": 0.0054}, "third": {"600 K": 7.2e-05, "900 K": 0.0053}}, "undoped_carriers_of_each_sign_per_cm3": {"600 K": 310000000000000.0, "900 K": 2.5e+16}, "fermi_level_below_the_valence_band_top_eV": {"300 K": [-0.08, -0.02, 0.06, 0.24], "600 K": [-0.24, -0.12, 0.02, 0.22], "900 K": [-0.42, -0.24, -0.05, 0.19]}, "conductivity_mass_in_electron_masses": {"300 K": [0.86, 0.87, 0.91, 1.1], "600 K": [0.95, 0.95, 0.98, 1.1], "900 K": [1.0, 1.0, 1.1, 1.2]}, "seebeck_mass_in_electron_masses": {"300 K": [1.2, 1.3, 1.3, 1.9], "600 K": [1.5, 1.5, 1.5, 1.9], "900 K": [1.6, 1.6, 1.7, 1.8]}, "highest_power_factor_over_relaxation_time_1e10_W_per_m_K2_s": {"300 K": 8.6, "600 K": 28, "900 K": 48}, "doping_at_that_power_factor_per_cm3": {"300 K": 1e+21, "600 K": 1e+21, "900 K": 1e+21}, "seebeck_coefficient_at_that_power_factor_microvolt_per_K": {"300 K": 57, "600 K": 104, "900 K": 140}, "with_a_coefficient_of_at_least_100_microvolt_per_K": {"highest_power_factor_over_relaxation_time_1e10_W_per_m_K2_s": {"300 K": 7.5}, "doping_at_that_power_factor_per_cm3": {"300 K": 2e+20}, "seebeck_coefficient_at_that_power_factor_microvolt_per_K": {"300 K": 103}}, "gap_of_these_bands_eV": 1.13}, "structure": {"cell": {"a": 7.366, "b": 12.766, "c": 7.362, "beta": 109.42}, "sites": [["Cd", "4a", 0, 0.0779, 0], ["Cd", "4a", 0.0025, 0.2439, 0.5121], ["Cd", "4a", 0.0154, 0.4163, 0.0131], ["Se", "4a", 0.3802, 0.084, 0.1332], ["Se", "4a", 0.3814, 0.2524, 0.6327], ["S", "4a", 0.3809, 0.4185, 0.1338]], "relaxed_in": "r²SCAN+rVV10", "starting_structure": "a calculated one from the Alexandria database"}, "ground_state": {"method": "r²SCAN+rVV10", "program": "dft", "energy_above_hull_meV_per_atom": 3, "magnetic_order": "none"}, "notes_on_the_results": {"notes": ["The bands have a gap of 1.13 eV, against a gap of 1.21 eV without spin–orbit coupling.", "Within 0.3 eV of their top, the valence bands have maxima at Γ (one valley), at Γ (one valley, 0.02 eV lower) and at Γ (one valley, 0.27 eV lower).", "The undoped values hang on the gap, and the coefficient above all on the assumption that electrons and holes have the same relaxation time. At 600 and 900 K they hold only for a perfect crystal, since a real one's defects can outnumber so few carriers. At 600 K the coefficient can be tens of μV/K off, since the sums count no state over 18 kT from the Fermi level. At 300 K the gap is too wide for the sums to give them.", "The highest power factor is sought among the dopings of 10¹⁷ to 10²¹ per cm³ that give the coefficient the carriers' own sign, and leave the Fermi level within 0.5 eV of the gap. At 300, 600 and 900 K it is still rising at one of those limits. At 300 K its coefficient is under 100 μV/K in size, so the carriers' own conduction of heat would leave a poor thermoelectric."]}, "run_times": {"this_property": ["r²SCAN single point, 2 runs (12 atoms): 14 s (3×3×3 k-mesh) and 37 s (5×5×5 k-mesh) on 4 vCPUs (AMD EPYC).", "r²SCAN single point with band energies (12 atoms, 3×3×3 k-mesh, bands at 78 k-points): 16 s on 16 vCPUs (AMD EPYC).", "r²SCAN single point with band energies (12 atoms, 3×3×3 k-mesh, bands at 11 k-points): 18 s on 4 vCPUs (AMD EPYC).", "r²SCAN+SOC single point with band energies, 4 runs (12 atoms, 3×3×3 k-mesh): from 30 s (bands at 5 k-points) to 2.2 min (bands at 130 k-points) on 16 vCPUs (Intel Xeon), summing to 5.3 min.", "BoltzTraP2, band interpolation and Boltzmann transport (12 atoms, 14 bands, 225 irreducible k-points): 13 s on 4 vCPUs (AMD EPYC).", "BoltzTraP2, band interpolation and search for valleys (12 atoms, 14 bands, 225 irreducible k-points): 10 s on 4 vCPUs (AMD EPYC).", "Together these used 95 vCPU-minutes."]}}